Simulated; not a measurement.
{"formula": "CeMn2Si2", "space_group": "I4/mmm", "property": "orbital make-up of the electronic states", "method": {"name": "r²SCAN, with Löwdin's projections of the states", "program": "our DFT code", "known_error": "In our tests on 61 crystals, our DFT code and VASP agreed within 0.05 eV on a centre and 1 point on a share nine times in ten, but another choice of orbitals often changes a share by 10 to 60% of itself, and typically moves a centre by 0.1 eV, or by 0.3 for an early metal's d and 0.7 for a metal's p."}, "notes": ["Our DFT code projects the states on free atoms' orbitals, made orthogonal by Löwdin's method, and our own script averages over energy, so counts and shares are approximate.", "A shell's centre is the mean energy of the middle 80% of its filled states, over all its element's atoms, and its marks are the means around their 10% and 90% points. Its count includes its share of the bonds, so a formally empty shell has one too.", "Energies are from the Fermi level, and states are counted down to −12 eV, or −17 for Ce 5d and Si 3p. A shell may have gaps between its marks, so its centre is a mean and needn't be a level. Weight in a distant band can pull a mark far out, and the centre too.", "Densities of states are of both spins, and are converged to about 5%, except beside narrow peaks and in dips. Those at the Fermi level are averaged over about 0.1 eV, so beside a steep edge they take in its tail.", "The rest of the states lies in shells that aren't named, such as most elements' outer s, or in no orbital, as between the atoms. Most metals' empty p shells aren't projected on, so their neighbours' counts and shares take in part of that weight.", "The d shell of Ce is wide enough to take in part of the neighbours' states, so its weight in the filled states and at the Fermi level can be too high.", "These states are calculated without spin–orbit coupling, which would split Ce 4f.", "The remaining notes are on the crystal's structure and ground state.", "r²SCAN leaves the 4f electron of trivalent Ce at the Fermi level, which can make an insulator a metal. A partly filled 4f shell has several states in r²SCAN, and a calculation can end in one that is up to 0.1 eV per atom above the lowest.", "r²SCAN can give a metal moments that are too large, or that the real one lacks, and can choose the wrong order.", "r²SCAN's large moments on Mn made several metals' volumes over 5% too large in our tests."], "caution": "The crystal's structure or ground state is in some doubt; see the notes after the results.", "structure": {"cell": {"a": 4.134, "c": 10.425}, "sites": [["Ce", "2a", 0, 0, 0], ["Mn", "4d", 0, 0.5, 0.25], ["Si", "4e", 0, 0, 0.3827]], "relaxed_in": "r²SCAN", "starting_structure": "a calculated one from the Materials Project"}, "values": {"filled_shells": {"Ce 5d": {"electrons_per_atom": 2.4, "centre_eV": -2.95, "lower_mark_eV": -7.9, "upper_mark_eV": -0.7}, "Ce 4f": {"electrons_per_atom": 1.2, "centre_eV": -0.36, "lower_mark_eV": -2.1, "upper_mark_eV": -0.1}, "Mn 3d": {"electrons_per_atom": 5.6, "centre_eV": -3.16, "lower_mark_eV": -4.5, "upper_mark_eV": -1.1}, "Si 3p": {"electrons_per_atom": 3.2, "centre_eV": -3.23, "lower_mark_eV": -5.8, "upper_mark_eV": -1.3}}, "states_at_the_fermi_level_per_eV_per_atom": 0.81, "mean_states_per_eV_per_atom_in_ranges_from_the_fermi_level": {"−1.5 to 0 eV": 0.53, "−0.3 to 0 eV": 1.08, "0 to 0.3 eV": 0.66, "0 to 1.5 eV": 1.75}, "shares_at_the_fermi_level_percent": {"Mn 3d": 39, "Ce 4f": 30, "Ce 5d": 11, "Si 3p": 11, "the rest": 9}, "states_at_the_fermi_level_per_eV_per_atom_of_its_element": {"Ce 5d": 0.45, "Ce 4f": 1.24, "Mn 3d": 0.79, "Si 3p": 0.22}}, "ground_state": {"method": "r²SCAN", "program": "our DFT code", "energy_above_hull_meV_per_atom": 0, "magnetic_order": "ferrimagnetic", "kind_of_order_is_decided_in_this_method": false}, "notes_on_the_results": {"notes": ["Within 1.5 eV of the Fermi level the density of states, per eV and atom and averaged over about 0.1 eV, is highest (3.50) at the upper end of that range. Within 1.5 eV of the Fermi level it is lowest (0.26) at −0.60 eV.", "The remaining notes are on the crystal's structure and ground state.", "The magnetic order is undecided, since the lowest states are too close to rank with confidence."]}, "run_times": {"this_property": ["Our DFT code, r²SCAN single point with density of states (5 atoms, 9×9×9 k-mesh, 17×17×17 k-mesh for the density of states, spin-polarised): 28 s on 16 vCPUs (AMD EPYC)."]}}